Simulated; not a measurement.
{"formula": "Zn3MoN4", "space_group": "Pmn2_1", "property": "Seebeck coefficient against doping and temperature", "of": {"carriers": "electrons"}, "method": {"name": "Boltzmann equation at a constant relaxation time, on HSE06's bands with spin–orbit coupling, as our own script fitted them to its levels and r²SCAN's", "program": "The DFT code and BoltzTraP2 26.3.1"}, "notes": ["BoltzTraP2 interpolated the bands from 171 k-points that symmetry leaves distinct, and misses further points near the edges by about 2 meV.", "Each mass is that of one parabolic band with as many electrons and the same conductivity or Seebeck coefficient.", "The values without an axis are for grains of all orientations side by side.", "While one sign of carrier conducts, the coefficient depends on how the relaxation time changes with energy, and not on its length. The second set of values has scattering in proportion to the density of states, which in doped crystals missed measurements by more, nearly always falling short, and sometimes had the wrong sign.", "Doping only moves the Fermi level in the static crystal's bands, which is crude at 10²¹ per cm³. Phonon drag and polarons are left out, and whether the crystal can be so doped or so heated isn't calculated.", "The remaining notes are on the crystal's structure and ground state.", "The gap in r²SCAN is typically 20 to 30% too narrow, by our tests."], "caution": "Some of these results are doubtful; see the notes after them.", "structure": {"cell": {"a": 6.499, "b": 5.622, "c": 5.297}, "sites": [["Zn", "2a", 0, 0.1669, 0], ["Zn", "4b", 0.2486, 0.3323, 0.4989], ["Mo", "2a", 0, 0.8299, 0.5001], ["N", "2a", 0, 0.1429, 0.6163], ["N", "2a", 0, 0.8289, 0.1505], ["N", "4b", 0.2368, 0.6735, 0.6158]], "relaxed_in": "r²SCAN", "starting_structure": "a calculated one from the Materials Project"}, "values": {"net_doping_per_cm3": [1e+18, 1e+19, 1e+20, 1e+21], "seebeck_coefficient_microvolt_per_K": {"300 K": [-692, -494, -300, -125], "600 K": [-773, -574, -377, -184], "900 K": [-809, -611, -412, -216]}, "seebeck_coefficient_with_scattering_by_density_of_states_microvolt_per_K": {"300 K": [-604, -407, -222, -84], "600 K": [-717, -519, -323, -142], "900 K": [-770, -572, -374, -183]}, "seebeck_coefficient_by_axis_microvolt_per_K": {"a": {"300 K": [-688, -490, -297, -120], "600 K": [-757, -558, -360, -163], "900 K": [-788, -590, -391, -192]}, "b": {"300 K": [-667, -469, -273, -95], "600 K": [-745, -547, -349, -158], "900 K": [-789, -590, -392, -198]}, "c": {"300 K": [-709, -511, -316, -141], "600 K": [-792, -594, -396, -201], "900 K": [-825, -626, -428, -230]}}, "conductivity_over_relaxation_time_1e18_per_ohm_m_s": {"300 K": [0.014, 0.14, 1.3, 12], "600 K": [0.011, 0.11, 1.1, 10], "900 K": [0.0091, 0.091, 0.9, 8.4]}, "conductivity_over_relaxation_time_by_axis_1e18_per_ohm_m_s": {"a": {"300 K": [0.011, 0.11, 1.1, 10], "600 K": [0.0087, 0.087, 0.86, 7.7], "900 K": [0.0065, 0.065, 0.64, 5.8]}, "b": {"300 K": [0.011, 0.11, 1.1, 7.9], "600 K": [0.007, 0.07, 0.69, 5.8], "900 K": [0.0051, 0.051, 0.5, 4.5]}, "c": {"300 K": [0.019, 0.19, 1.9, 19], "600 K": [0.018, 0.18, 1.8, 17], "900 K": [0.016, 0.16, 1.6, 15]}}, "fermi_level_above_the_conduction_band_bottom_eV": {"300 K": [-0.13, -0.08, -0.01, 0.07], "600 K": [-0.34, -0.22, -0.1, 0.04], "900 K": [-0.56, -0.38, -0.21, -0.01]}, "conductivity_mass_in_electron_masses": {"300 K": [2.1, 2.1, 2.1, 2.3], "600 K": [2.5, 2.5, 2.6, 2.8], "900 K": [3.1, 3.1, 3.1, 3.3]}, "seebeck_mass_in_electron_masses": {"300 K": [4.7, 4.7, 4.7, 4.8], "600 K": [4.3, 4.3, 4.3, 4.2], "900 K": [3.8, 3.8, 3.8, 3.7]}, "highest_power_factor_over_relaxation_time_1e10_W_per_m_K2_s": {"300 K": 20, "600 K": 34, "900 K": 39}, "doping_at_that_power_factor_per_cm3": {"300 K": 7e+20, "600 K": 1e+21, "900 K": 1e+21}, "seebeck_coefficient_at_that_power_factor_microvolt_per_K": {"300 K": -152, "600 K": -184, "900 K": -216}, "gap_of_these_bands_eV": 3.28}, "ground_state": {"method": "r²SCAN", "program": "dft", "energy_above_hull_meV_per_atom": 0, "magnetic_order": "none"}, "notes_on_the_results": {"notes": ["The bands are r²SCAN's, corrected by a fit to HSE06's own levels at 52 k-points. Near the edges the fit misses a point that is left out of it by about 4 meV, on average.", "The bands have a gap of 3.28 eV, against a gap of 2.45 eV in r²SCAN with spin–orbit coupling.", "Within 0.3 eV of their bottom, the conduction bands have minima at the zone-boundary point k = (0.5, 0.5, 0.5) (one valley, shared by 2 bands), at the zone-boundary point k = (0.5, 0, 0.5) (one valley, 0.01 eV higher) and at the zone-boundary point k = (0.5, 0, 0.5) (one valley, 0.04 eV higher). Here k is in the reciprocal axes of the conventional cell. Valleys with a barrier of under 15 meV between them count as one.", "The highest power factor is sought among the dopings of 10¹⁷ to 10²¹ per cm³ that give the coefficient the carriers' own sign, and leave the Fermi level within 0.5 eV of the gap. At 600 and 900 K it is still rising at one of those limits."], "on_the_method": {"known_error": "In our only tests with gaps over 1 eV in r²SCAN, on three oxides and TiCoSb, whose gaps reach 2.2 eV, it fell short of all 14 measured coefficients, typically by a third."}}, "run_times": {"this_property": ["r²SCAN+SOC single point with band energies, 6 runs (16 atoms, 48 k-points): from 13 s (bands at 6 k-points) to 51 s (bands at 89 k-points) on 16 vCPUs (AMD EPYC), summing to 2.9 min.", "Gaussian-process model of a hybrid's correction to the bands, 4 runs: 2 to 3 s each on 4 vCPUs (AMD EPYC), summing to 9 s.", "HSE06+SOC single point with band energies, 3 runs (16 atoms, 24 k-points, light settings): from 4.9 min (bands at 12 k-points) to 8.1 min (bands at 18 k-points) on 16 vCPUs (AMD EPYC), summing to 18 min.", "BoltzTraP2, band interpolation and Boltzmann transport (16 atoms, 26 bands, 171 irreducible k-points): 6 s on 4 vCPUs (AMD EPYC).", "BoltzTraP2, band interpolation and search for valleys (16 atoms, 26 bands, 171 irreducible k-points): 2 s on 4 vCPUs (AMD EPYC).", "Together these used 5.6 vCPU-hours."]}}